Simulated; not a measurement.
{"formula": "Ta2Ru3Sn", "space_group": "Pmmm", "property": "Mössbauer parameters", "of": {"nucleus": "119Sn"}, "method": {"name": "r²SCAN", "program": "dft", "known_error": "In our tests its isomer shifts missed 27 measured ones by 0.12 mm/s on average, and its splittings were typically a quarter off, and too large for tin(II)."}, "notes": ["The parameters are for atoms at rest. Velocities are for the γ ray of 23.87 keV. The splitting has the sign of eQVzz, for the excited level's tabulated quadrupole moment Q of −132 mb (Stone, IAEA, INDC(NDS)-0833, 2021).", "The isomer shift is against CaSnO₃ or SnO₂, from the density at the nucleus by a straight line that is fitted to the measured shifts of 27 sites. How well it ranks similar crystals hasn't been tested.", "Spin–orbit coupling is left out, which can move the gradients at and beside Ta and Sn. In our tests it moved some heavy elements' by next to nothing, and Bi's in Bi₂Se₃ by over half.", "Where the asymmetry is near 1, the signs and Vzz's axis say little."], "structure": {"cell": {"a": 3.05, "b": 3.422, "c": 9.184}, "sites": [["Ta", "2q", 0, 0, 0.1671], ["Ru", "1f", 0.5, 0.5, 0], ["Ru", "2t", 0.5, 0.5, 0.3272], ["Sn", "1c", 0, 0, 0.5]], "relaxed_in": "r²SCAN", "starting_structure": "a calculated one from the Alexandria database"}, "values": {"sites": {"Sn": {"isomer_shift_mm_per_s": 1.31, "quadrupole_splitting_mm_per_s": 0.71, "Vzz_1e21_V_per_m2": -7.77, "asymmetry": 0.82, "Vzz_axis": "along c (towards a neighbouring Ta)"}}}, "ground_state": {"method": "r²SCAN", "program": "dft", "energy_above_hull_meV_per_atom": 95, "magnetic_order": "none"}, "notes_on_the_results": {"notes": ["By Löwdin's projections, Sn's valence shell holds 1.24 s and 2.76 p electrons, of which the p orbital along the axis of Vzz holds 1.01 electrons, and the two across it 0.88 each on average. These counts move charge from anions to cations, so they compare only between sites with like neighbours, and to about 0.03 electron. In our tests an imbalance of under 0.2 electron followed the gradient poorly. In a few test crystals an s electron was worth about +3.6 mm/s of shift, and a p electron −0.4.", "The remaining notes are on the crystal's structure and ground state.", "The crystal's relaxation began in space group P4/mmm with 6 atoms in the primitive cell, and didn't keep that symmetry."]}, "run_times": {"this_property": ["r²SCAN single point with electric field gradients, 2 runs (6 atoms): 33 s (1,950 k-points) and 64 s (4,080 k-points) on 4 vCPUs (Intel Xeon).", "r²SCAN single point (6 atoms, 968 k-points): 48 s on 4 vCPUs (Intel Xeon).", "Together these used 9.7 vCPU-minutes."]}}